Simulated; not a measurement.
{"formula": "MgIr3P2", "space_group": "C2/m", "property": "orbital make-up of the electronic states", "method": {"name": "r²SCAN, with Löwdin's projections of the states", "program": "our DFT code", "known_error": "In our tests on 61 crystals, our DFT code and VASP agreed within 0.05 eV on a centre and 1 point on a share nine times in ten, but another choice of orbitals often changes a share by 10 to 60% of itself, and typically moves a centre by 0.1 eV, or by 0.3 for an early metal's d and 0.7 for a metal's p."}, "notes": ["Our DFT code projects the states on free atoms' orbitals, made orthogonal by Löwdin's method, and our own script averages over energy, so counts and shares are approximate.", "A shell's centre is the mean energy of the middle 80% of its filled states, over all its element's atoms, and its marks are the means around their 10% and 90% points. Its count includes its share of the bonds, so a formally empty shell has one too.", "Energies are from the Fermi level, and states are counted down to −12 eV, or −17 for P 3p. A shell may have gaps between its marks, so its centre is a mean and needn't be a level. Weight in a distant band can pull a mark far out, and the centre too.", "Densities of states are of both spins, and are converged to about 5%, except beside narrow peaks and in dips. Those at the Fermi level are averaged over about 0.1 eV, so beside a steep edge they take in its tail.", "The rest of the states lies in shells that aren't named, such as most elements' outer s, or in no orbital, as between the atoms. Most metals' empty p shells aren't projected on, so their neighbours' counts and shares take in part of that weight.", "These states are calculated without spin–orbit coupling, which would split Ir 5d."], "values": {"filled_shells": {"Ir 5d": {"electrons_per_atom": 8.0, "centre_eV": -3.58, "lower_mark_eV": -6.7, "upper_mark_eV": -1.3}, "P 3p": {"electrons_per_atom": 3.6, "centre_eV": -5.87, "lower_mark_eV": -8.3, "upper_mark_eV": -1.8}}, "states_at_the_fermi_level_per_eV_per_atom": 0.24, "mean_states_per_eV_per_atom_in_ranges_from_the_fermi_level": {"−1.5 to 0 eV": 0.48, "−0.3 to 0 eV": 0.22, "0 to 0.3 eV": 0.26, "0 to 1.5 eV": 0.32}, "shares_at_the_fermi_level_percent": {"Ir 5d": 60, "P 3p": 23, "the rest": 18}, "states_at_the_fermi_level_per_eV_per_atom_of_its_element": {"Ir 5d": 0.29, "P 3p": 0.16}}, "structure": {"cell": {"a": 15.489, "b": 3.875, "c": 9.419, "beta": 105.83}, "sites": [["Mg", "2a", 0, 0, 0], ["Mg", "4i", 0.1679, 0, 0.7194], ["Ir", "2d", 0, 0.5, 0.5], ["Ir", "4i", 0.0222, 0, 0.2992], ["Ir", "4i", 0.2159, 0, 0.3997], ["Ir", "4i", 0.3172, 0, 0.0569], ["Ir", "4i", 0.3754, 0, 0.7959], ["P", "4i", 0.1917, 0, 0.1356], ["P", "4i", 0.3619, 0, 0.5436], ["P", "4i", 0.4508, 0, 0.2213]], "relaxed_in": "r²SCAN", "starting_structure": "a calculated one from the Alexandria database"}, "ground_state": {"method": "r²SCAN", "program": "our DFT code", "energy_above_hull_meV_per_atom": 61, "magnetic_order": "none"}, "notes_on_the_results": {"notes": ["Within 1.5 eV of the Fermi level the density of states, per eV and atom and averaged over about 0.1 eV, is highest (0.87) at the lower end of that range. Within 1.5 eV of the Fermi level it is lowest (0.19) at +0.75 eV."]}, "run_times": {"this_property": ["Our DFT code, r²SCAN single point with density of states (18 atoms, 400 k-points, 2,592-point k-mesh for the density of states): 3.6 min on 16 vCPUs (Intel Xeon)."]}}